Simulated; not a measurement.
{"material": "amorphous As₁₂Te₅₀Se₃₈", "nominal_atomic_percent": {"As": 12.0, "Se": 38.0, "Te": 50.0}, "how_its_cells_were_made": "A learned potential (a NEP) cooled 6 melts of about 100 atoms (starting temperature 1200 K) at 0.7 K/ps, under 0.3 GPa, and another, PET-MAD, annealed them. VASP, in r²SCAN+rVV10 without spin, then relaxed each glass's atoms and volume at 0 K. The melts were cooled under a load, which was chosen to bring six trial glasses near their measured densities. So fast a quench leaves more disorder than a real glass has, and the composition may really crystallise or unmix.", "cell": "Number 6 of 6. One cell's values scatter about the glass's.", "atoms_in_the_cell": {"As": 12, "Se": 38, "Te": 50}, "structure": {"method": "A learned potential's quench, last relaxed in r²SCAN+rVV10 by our DFT code.", "cubic_cell_side_angstrom": 14.867, "positions_angstrom": {"As": [[10.39, 3.52, 8.98], [1.88, 0.94, 9.44], [4.47, 2.82, 13.01], [0.75, 5.44, 4.09], [7.2, 5.0, 7.64], [4.8, 9.79, 13.74], [0.67, 13.26, 7.23], [5.28, 13.36, 4.74], [9.95, 1.77, 11.83], [1.43, 11.88, 4.13], [10.65, 7.19, 1.9], [12.78, 4.79, 1.86]], "Se": [[9.04, 8.89, 1.3], [2.31, 9.64, 4.43], [4.8, 4.49, 7.91], [10.91, 8.82, 7.37], [13.04, 0.3, 13.72], [2.46, 9.07, 13.93], [2.65, 1.14, 7.13], [0.05, 14.25, 9.32], [2.77, 1.13, 13.03], [3.58, 14.15, 9.73], [2.16, 3.34, 6.5], [9.33, 0.79, 13.91], [0.47, 3.04, 4.83], [7.27, 6.56, 9.49], [13.16, 5.29, 10.26], [12.39, 2.93, 3.38], [6.96, 7.22, 4.8], [8.48, 8.56, 12.32], [8.01, 10.59, 13.63], [8.03, 2.94, 8.59], [13.81, 11.2, 11.51], [0.33, 4.85, 1.77], [4.42, 12.07, 13.32], [11.32, 1.2, 8.49], [7.29, 12.13, 4.08], [8.81, 0.25, 10.35], [14.02, 11.54, 3.53], [10.79, 4.75, 7.04], [4.22, 4.77, 3.34], [4.35, 11.96, 6.42], [3.93, 6.64, 10.99], [9.17, 5.31, 1.57], [4.32, 4.38, 10.24], [10.17, 7.07, 4.32], [11.11, 14.16, 2.01], [13.37, 6.16, 4.68], [1.1, 7.05, 7.77], [6.03, 1.18, 12.2]], "Te": [[6.5, 0.22, 6.4], [9.28, 5.95, 10.99], [7.08, 6.97, 1.65], [5.77, 2.8, 0.51], [9.75, 12.84, 11.08], [0.76, 2.55, 13.66], [1.48, 6.74, 11.8], [5.39, 1.08, 9.75], [2.82, 1.42, 2.92], [2.65, 10.38, 9.84], [13.7, 14.47, 5.63], [13.33, 5.82, 7.61], [10.9, 9.43, 4.97], [11.36, 6.36, 13.59], [0.63, 4.37, 10.57], [8.36, 9.65, 8.42], [13.56, 9.67, 0.37], [5.82, 10.2, 9.93], [7.91, 4.39, 12.85], [0.43, 1.2, 1.35], [1.19, 8.25, 2.59], [6.85, 11.99, 1.59], [10.46, 1.77, 2.22], [4.63, 8.44, 8.05], [12.46, 3.9, 14.25], [0.48, 13.37, 0.45], [10.21, 9.55, 10.72], [6.99, 12.41, 12.16], [2.59, 12.32, 1.75], [6.14, 6.22, 13.85], [5.06, 2.85, 4.95], [7.58, 3.25, 3.84], [12.13, 12.16, 9.14], [11.01, 13.69, 14.25], [10.67, 12.76, 6.68], [12.39, 0.89, 11.16], [8.67, 0.86, 4.77], [4.86, 0.38, 1.4], [8.14, 12.35, 7.67], [13.28, 1.98, 6.94], [11.21, 10.73, 1.34], [0.31, 8.73, 9.41], [14.07, 11.05, 7.43], [4.44, 6.89, 4.72], [1.38, 11.66, 12.08], [3.26, 7.18, 0.72], [12.97, 8.65, 12.73], [5.77, 9.7, 5.81], [5.25, 9.6, 1.59], [13.83, 8.94, 4.46]]}}, "density": {"method": "The volume that VASP's r²SCAN+rVV10 gave after the learned potential's quench.", "known_error": "It was about 4% under the measured density in 32 chalcogenide glasses and films.", "g_per_cm3": 5.2}, "thermal_conductivity": {"method": "Calculated by the harmonic theory of Allen and Feldman, in r²SCAN+rVV10 without spin, by our plane-wave PAW DFT code. That relaxed the cell's atoms again at its volume, to 0.003 eV/Å, and found its force constants by perturbation theory, at 300 eV and Γ. They were interpolated to 4×4×4 wavevectors, with the long-ranged forces of the Born charges. A mode's diffusivity sums its couplings to the others by the heat flux, and we gave that sum's delta function a Gaussian's standard deviation of 0.29 meV, which is four spacings of the lower half of the modes. The modes have Bose–Einstein statistics, and the structure is frozen at every temperature. Anharmonicity, the long free paths of sound waves, any electrons' heat and a film's interfaces are left out.", "known_error": "It usually reads low, and it failed its check on changes. For about 35 chalcogenide glasses and films at room temperature, it gave a median of about 0.75 of the measured value, and 0.6 to 1.15 for eight in ten. Most bulk selenides read about 0.7, as did Ge₂Sb₂Te₅, the best-measured film, while one laboratory's films and two Te-rich glasses mostly read high. It followed the changes among bulk Ge–Ga–Se glasses, but among like tellurides it did worse than assuming none. Other temperatures are unchecked, and many such glasses soften or crystallise below 600 K.", "at_300_k_w_per_m_k": 0.142, "along_x_y_and_z_at_300_k_w_per_m_k": [0.148, 0.132, 0.147], "by_temperature_w_per_m_k": {"100 K": 0.134, "150 K": 0.139, "200 K": 0.141, "250 K": 0.142, "300 K": 0.142, "400 K": 0.143, "500 K": 0.143, "600 K": 0.143}}, "dielectric_response": {"method": "Perturbation theory in r²SCAN+rVV10 by our DFT code, on one shifted k-point, with the ions' part from the harmonic modes at Γ. One soft mode can dominate that part in a cell.", "known_error": "These weren't checked against measurements, and defect levels in a quenched cell's gap can inflate them. In 99 chalcogenide cells the electronic constant was a median 6% above that of a method in VASP, and the static one 9%. In this cell, the program warned that the k-points may be too few for this response.", "electronic_dielectric_constant": 17.0, "static_dielectric_constant": 36.1, "mean_born_charges_e": {"As": 1.77, "Se": -1.29, "Te": 0.56}}, "run_times": ["r²SCAN+rVV10 relaxation, perturbation theory with a field and Allen–Feldman sums in our DFT code (100 atoms): 4,097 s on 16 vCPUs (AMD EPYC)."]}